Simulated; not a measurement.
{"formula": "Cd2Si2AsP3", "space_group": "C2", "property": "Seebeck coefficient against doping and temperature", "of": {"carriers": "electrons"}, "method": {"name": "Boltzmann equation at a constant relaxation time, on r²SCAN's bands with spin–orbit coupling", "program": "The DFT code and BoltzTraP2 26.3.1"}, "notes": ["BoltzTraP2 interpolated the bands from 413 k-points that symmetry leaves distinct, and misses further points near the edges by about 1 meV.", "Each mass is that of one parabolic band with as many electrons and the same conductivity or Seebeck coefficient.", "The values without an axis are for grains of all orientations side by side. In so low a symmetry the axes are the conductivity's principal ones, which are found anew at each doping and temperature.", "While one sign of carrier conducts, the coefficient depends on how the relaxation time changes with energy, and not on its length. The second set of values has scattering in proportion to the density of states, which in doped crystals missed measurements by more, nearly always falling short, and sometimes had the wrong sign.", "Doping only moves the Fermi level in the static crystal's bands, which is crude at 10²¹ per cm³. Phonon drag and polarons are left out, and whether the crystal can be so doped or so heated isn't calculated.", "The remaining notes are on the crystal's structure and ground state.", "The gap in r²SCAN is typically 20 to 30% too narrow, by our tests."], "caution": "Some of these results are doubtful; see the notes after them.", "structure": {"cell": {"a": 12.007, "b": 5.73, "c": 5.77, "beta": 118.15}, "sites": [["Cd", "4c", 0.1289, 0, 0.8713], ["Si", "4c", 0.1271, 0.4871, 0.3822], ["As", "2a", 0, 0.7016, 0], ["P", "2b", 0, 0.2861, 0.5], ["P", "4c", 0.2497, 0.2394, 0.2969]], "relaxed_in": "r²SCAN", "starting_structure": "a calculated one from the Open Quantum Materials Database"}, "values": {"net_doping_per_cm3": [1e+18, 1e+19, 1e+20, 1e+21], "seebeck_coefficient_microvolt_per_K": {"300 K": [-369, -184, -80, -33], "600 K": [-488, -297, -152, -68], "900 K": [-578, -383, -214, -100]}, "seebeck_coefficient_with_scattering_by_density_of_states_microvolt_per_K": {"300 K": [-315, -135, -16, -9], "600 K": [-404, -211, -59, -13], "900 K": [-466, -271, -102, -20]}, "seebeck_coefficient_by_axis_microvolt_per_K": {"best conducting": {"300 K": [-368, -182, -75, -36], "600 K": [-482, -290, -143, -72], "900 K": [-566, -372, -203, -103]}, "second": {"300 K": [-368, -182, -73, -31], "600 K": [-480, -288, -141, -65], "900 K": [-565, -370, -202, -96]}, "third": {"300 K": [-376, -191, -99, -31], "600 K": [-516, -326, -181, -66], "900 K": [-614, -418, -244, -100]}}, "conductivity_over_relaxation_time_1e18_per_ohm_m_s": {"300 K": [0.076, 0.75, 6.9, 57], "600 K": [0.072, 0.72, 6.8, 56], "900 K": [0.068, 0.68, 6.5, 54]}, "conductivity_over_relaxation_time_by_axis_1e18_per_ohm_m_s": {"best conducting": {"300 K": [0.093, 0.91, 8.0, 64], "600 K": [0.086, 0.84, 7.7, 61], "900 K": [0.077, 0.76, 7.1, 57]}, "second": {"300 K": [0.092, 0.9, 7.8, 55], "600 K": [0.084, 0.83, 7.4, 55], "900 K": [0.075, 0.74, 6.9, 52]}, "third": {"300 K": [0.044, 0.44, 4.9, 53], "600 K": [0.047, 0.48, 5.3, 53], "900 K": [0.052, 0.52, 5.5, 51]}}, "undoped_seebeck_coefficient_microvolt_per_K": {"900 K": -295}, "undoped_seebeck_coefficient_with_scattering_by_density_of_states_microvolt_per_K": {"900 K": -630}, "undoped_seebeck_coefficient_by_axis_microvolt_per_K": {"best conducting": {"900 K": -310}, "second": {"900 K": -350}, "third": {"900 K": -206}}, "undoped_conductivity_over_relaxation_time_1e18_per_ohm_m_s": {"900 K": 0.00044}, "undoped_conductivity_over_relaxation_time_by_axis_1e18_per_ohm_m_s": {"best conducting": {"900 K": 0.00048}, "second": {"900 K": 0.00046}, "third": {"900 K": 0.00037}}, "undoped_carriers_of_each_sign_per_cm3": {"900 K": 4300000000000000.0}, "fermi_level_above_the_conduction_band_bottom_eV": {"300 K": [-0.04, 0.03, 0.18, 0.47], "600 K": [-0.15, -0.02, 0.15, 0.46], "900 K": [-0.29, -0.11, 0.11, 0.43]}, "conductivity_mass_in_electron_masses": {"300 K": [0.37, 0.37, 0.41, 0.49], "600 K": [0.39, 0.39, 0.41, 0.5], "900 K": [0.41, 0.42, 0.43, 0.53]}, "seebeck_mass_in_electron_masses": {"300 K": [0.38, 0.39, 0.6, 1.1], "600 K": [0.48, 0.5, 0.67, 1.2], "900 K": [0.64, 0.66, 0.78, 1.2]}, "highest_power_factor_over_relaxation_time_1e10_W_per_m_K2_s": {"300 K": 7.0, "600 K": 26, "900 K": 54}, "doping_at_that_power_factor_per_cm3": {"300 K": 5e+20, "600 K": 1e+21, "900 K": 1e+21}, "seebeck_coefficient_at_that_power_factor_microvolt_per_K": {"300 K": -45, "600 K": -68, "900 K": -100}, "with_a_coefficient_of_at_least_100_microvolt_per_K": {"highest_power_factor_over_relaxation_time_1e10_W_per_m_K2_s": {"300 K": 3.0, "600 K": 23}, "doping_at_that_power_factor_per_cm3": {"300 K": 4e+19, "600 K": 4e+20}, "seebeck_coefficient_at_that_power_factor_microvolt_per_K": {"300 K": -101, "600 K": -101}}, "gap_of_these_bands_eV": 1.52}, "ground_state": {"method": "r²SCAN", "program": "dft", "energy_above_hull_meV_per_atom": 3, "magnetic_order": "none"}, "notes_on_the_results": {"notes": ["The bands have a gap of 1.52 eV, against a gap of 1.53 eV without spin–orbit coupling.", "Within 0.3 eV of their bottom, the conduction bands have minima at Γ (one valley) and at a point near k = (1, 0.19, 0) (2 valleys, 0.17 eV higher). Here k is in the reciprocal axes of the conventional cell. Valleys with a barrier of under 15 meV between them count as one.", "The undoped values hang on the gap, and the coefficient above all on the assumption that electrons and holes have the same relaxation time. At 900 K they hold only for a perfect crystal, since a real one's defects can outnumber so few carriers. At 300 and 600 K the gap is too wide for the sums to give them.", "The highest power factor is sought among the dopings of 10¹⁷ to 10²¹ per cm³ that give the coefficient the carriers' own sign, and leave the Fermi level within 0.5 eV of the gap. At 600 and 900 K it is still rising at one of those limits. At 300 and 600 K its coefficient is under 100 μV/K in size, so the carriers' own conduction of heat would leave a poor thermoelectric."], "on_the_method": {"known_error": "In our only tests with gaps over 1 eV in r²SCAN, on three oxides and TiCoSb, whose gaps reach 2.2 eV, it fell short of all 14 measured coefficients, typically by a third."}}, "run_times": {"this_property": ["r²SCAN+SOC single point with band energies, 3 runs (8 atoms, 60 k-points): from 53 s (bands at 5 k-points) to 92 s (bands at 174 k-points) on 4 vCPUs (Intel Xeon), summing to 3.6 min.", "r²SCAN+SOC single point with band energies (8 atoms, 60 k-points, bands at 190 k-points): 28 s on 16 vCPUs (AMD EPYC).", "BoltzTraP2, band interpolation and Boltzmann transport (8 atoms, 16 bands, 413 irreducible k-points): 29 s on 4 vCPUs (Intel Xeon).", "BoltzTraP2, band interpolation and search for valleys (8 atoms, 16 bands, 413 irreducible k-points): 34 s on 4 vCPUs (AMD EPYC).", "Together these used 26 vCPU-minutes."]}}